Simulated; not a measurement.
{"formula": "Ba5Au2O8", "space_group": "I4/mmm", "property": "elastic stiffness", "method": {"name": "r²SCAN, from the stresses under strains of about 1% with the atoms relaxed, at 0 K", "program": "dft", "known_error": "In our tests of r²SCAN on semiconductors and insulators without moments, the bulk modulus was typically 6% from the measured one (167 crystals), and the shear modulus 4%, mostly too high (57)."}, "notes": ["The constants are the independent ones, in Voigt's notation, with x along a and y in the plane of a and b.", "The first three moduli are a polycrystal's, as Hill's means of Reuss's and Voigt's bounds, and they give the sound speeds and the Debye temperature. The hydrostatic bulk modulus is a single crystal's, in the limit of zero pressure. The minimum conductivity is Cahill's estimate of what vibrations alone would carry in the same solid fully disordered, at high temperature, and isn't the crystal's.", "An elastically stable crystal can still have unstable vibrations.", "The values leave out spin–orbit coupling.", "The remaining notes are on the crystal's structure and ground state.", "In our tests on compounds of Rh, Ir, Pd, Pt or Au with oxygen or a halogen, the gap in r²SCAN was typically 30 to 50% narrower than HSE06's, which may itself be too wide."], "caution": "Some of these results are doubtful; see the notes after them.", "values": {"bulk_modulus_GPa": 89.2, "shear_modulus_GPa": 34.3, "young_modulus_GPa": 91.3, "poisson_ratio": 0.33, "elastically_stable": true, "elastic_constants_GPa": {"C11": 131, "C12": 104, "C13": 43.6, "C33": 161, "C44": 29.8, "C66": 63.3}, "density_g_per_cm3": 7.63, "hydrostatic_bulk_modulus_GPa": 88.9, "bulk_modulus_bounds_GPa": [88.9, 89.5], "shear_modulus_bounds_GPa": [28.7, 40.0], "universal_anisotropy_index": 2.0, "bulk_over_shear_modulus": 2.6, "young_moduli_along_x_y_z_GPa": [46.9, 46.9, 145], "linear_compressibilities_along_x_y_z_per_TPa": [3.45, 3.45, 4.34], "longitudinal_sound_speed_km_per_s": 4.21, "transverse_sound_speed_km_per_s": 2.12, "mean_sound_speed_km_per_s": 2.38, "debye_temperature_K": 273, "minimum_lattice_thermal_conductivity_W_per_m_K": 0.7}, "structure": {"cell": {"a": 8.662, "c": 7.01}, "sites": [["Ba", "2a", 0, 0, 0], ["Ba", "8h", 0.2775, 0.2775, 0], ["Au", "4d", 0, 0.5, 0.25], ["O", "16n", 0, 0.2647, 0.2352]], "relaxed_in": "r²SCAN", "starting_structure": "a calculated one, made by putting other elements into a structure from the Materials Project or the Crystallography Open Database and relaxing it with the learned potential PET-OMat"}, "ground_state": {"method": "r²SCAN", "program": "dft", "energy_above_hull_meV_per_atom": 0, "magnetic_order": "none"}, "notes_on_the_results": {"notes": ["The crystal is so anisotropic that its polycrystal's shear modulus, and what follows from that, is only a rough guide."]}, "run_times": {"this_property": ["r²SCAN relaxation in a fixed cell for the elastic constants, 4 runs (15 atoms, 4×4×4 k-mesh, 4 steps): 9 to 17 s each on 16 vCPUs (AMD EPYC), summing to 49 s.", "r²SCAN relaxation in a fixed cell for the elastic constants (15 atoms, 4×4×4 k-mesh, 2 steps): 12 s on 4 vCPUs (AMD EPYC).", "Together these used 14 vCPU-minutes."]}}